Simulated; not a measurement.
{"defect": "a vacancy of O", "passivant": "2 F", "place": "0.4 Å into the amorphous Al₂O₃ from interface 2, amorphous InGaZn₄O₇ over amorphous Al₂O₃", "stack": "amorphous Al₂O₃ on amorphous InGaZn₄O₇", "series": ["the passivants of one O vacancy (at O109, a vacancy of O) in a stack of amorphous Al₂O₃ on amorphous InGaZn₄O₇, by the passivant"], "model": "The clean cell has 273 atoms and is 11.0 × 11.0 Å in the plane. It repeats 14 Å of amorphous InGaZn₄O₇ and 11 Å of amorphous Al₂O₃, with no vacuum. The periodic stack has 14 Å of amorphous InGaZn₄O₇ and 11 Å of amorphous Al₂O₃, with two abrupt interfaces and no hydrogen. Both glasses were melted and quenched together, with walls to keep their cations from mixing, on the learned potential NEP89, and then annealed on the learned potential PET-MAD, while a restraint kept the layers from polarising along the normal. This one was chosen from 10 that r²SCAN relaxed, by their energies, gaps, built-in fields and odd coordinations. r²SCAN aged it by keeping whichever of 490 local disturbances lowered it, and relaxed its atoms and its period at a fixed area. The disorder of so small a cell leaves a built-in field of about 0.6 V/nm in the amorphous Al₂O₃, in r²SCAN. It is one model of many possible local structures.", "method": "Plane-wave PAW DFT in our DFT code, with waves that fade out about a cutoff of 510 eV and end at 561, the one k-point (¼, ¼, ¼) and 0.01 eV of Gaussian smearing. The meta-GGA r²SCAN and the screened hybrid HSE06 each relaxed all the atoms, at a fixed lattice. The learned potential PET-MAD, which knows no charge, relaxed 52 starts of the bare defect and 58 with the passivant, and proposed their forms. Rough neutral single points, and then the relaxed states' orbitals, suggested which charges could be stable with the Fermi level between about -0.2 and 4.1 eV on HSE06's scale below. No charge past ±4 was tried, nor past ±2 in a cell that differs from the clean one only by an O atom or an added H. r²SCAN relaxed the likeliest forms, and any that were built by rule, with the charge +2, +1 or 0 when bare and 0 with the passivant. In each charge that the bare defect or the passivated one held, it also relaxed any new form among the lowest two that another learned potential found from those forms and 32 or more distortions. For the bare and the passivated defect that search had two rounds, whose starts and forms are counted together, repeats included. The second had more and other distortions, and handed up to twice as many forms to r²SCAN. In the end, in the model of the images, one Gaussian and its dipole were replaced, unless that gave a lower energy, by three Gaussian charges of either sign, at the defect's centre and 4 Å above and below it, which add up to its own and are fitted to the far atoms' potential. The forms were then ranked again. HSE06 relaxed the lowest of them, and further starts. Each charge's lowest state was then solved again with a free spin and a search for lower electronic states. A charge counts only if it stays at the defect, and its periodic images are removed by this study's own solution of Komsa and Pasquarello's model for layered dielectrics. The single points are only of the charges that HSE06 holds. So small a cell can't show a shallow level. A layer's band edges are calculated apart, in the same functional on a k-mesh, and lined up by the potential at its inner atoms. They are the bulk material's, and lack a thin layer's confinement, though a monolayer's are those of the lone sheet. A crystal's have r²SCAN's shift from spin–orbit coupling, which nothing else has, and a glass's lie in the tails of its bands. No energy has vibrations or temperature.", "known_errors": "Against 10 measured activation energies of H₂'s reaction with dangling bonds and of the H's loss, with zero-point terms, HSE06 was 0.35 eV off on average (16% of their size). That missed our marks, but beat predicting no change between like cases. The others' mean misses were: HISS 0.36 eV (17%), r²SCAN 0.39 eV (18%). At the Si and Ge of a channel, its barriers counted from H₂ in the gas were on average 0.33 eV too low (21%), and its energies to free an H atom 0.48 eV too high (18%). Some of the measured barriers count from H₂ dissolved in the oxide, which could move that first error by 0.1 eV (6%) either way. Those are all in Si, SiGe, SiC or SiO₂, and no other material's, passivant's or step's energy was checked. r²SCAN's anharmonic X–H stretches were on average 2.6% from 12 measured ones, some of them on free surfaces. That failed our check, as it did no better between like cases than predicting no change. Against 10 measured levels of dangling bonds at Si and SiC under SiO₂, HSE06 was 0.58 eV off on average (28% of the gap). That failed our check, as it did no better between like cases than predicting no change. On Si its +1/0 levels were on average 0.31 eV too low (28%), and its 0/−1 levels 0.13 eV too high (12%). On SiC those of a C adatom over a second-layer C, which may not be the measured centre, were 2.01 eV too high (62%). Against 46 measured levels of main-group defects in bulk crystals, placed in the middle of such stacks' channels, HSE06 gave a value for 43, and was 0.13 eV off on average (7% of the gap). That missed our marks, but beat predicting no change between like cases. Against 24 measured levels of transition metals placed likewise, HSE06 was 0.18 eV off on average (13% of the gap). That passed our check. Against 9 measured levels in insulators, which are less surely assigned, HSE06 gave a value for 7, and was 0.54 eV off on average (8% of the insulator's calculated gap), mostly too low. That missed our marks, but beat predicting no change between like cases. Against 36 measured valence offsets at insulators, HSE06 was 0.73 eV off on average (36% of their size), mostly too low. That missed our marks, but beat predicting no change between like cases. HSE06's isotropic hyperfine couplings were a median of 22% from 9 measured ones. That missed our marks, but beat predicting no change between like cases. A 4×4 k-mesh moved r²SCAN's formation energies of seven defects by up to 0.03 eV (about 1%) in a stack on Si that is 12 Å wide, and a Si vacancy's by 0.18 eV (about 5%) in one of 11 Å. The search for forms had one round unless the method says two, and it can miss a lower one, above all in a glass. After one round, a harder search put some charge over 0.1 eV lower in r²SCAN in 18 of 70 random defects, by 0.55 eV on average (19% of those formation energies) and up to 1.3. After two, a third round did so in 8 of 50 others, by 0.47 eV on average (23% of those formation energies) and up to 1.0. A state with fewer than two unpaired electrons had our DFT code's light search for lower electronic states, and its standard one lowered none of 180 such states. In 139 defects, VASP's r²SCAN levels on the same structures differed by 0.02 eV on average (0.8% of the first layer's HSE06 gap). In 73 cases drawn at random, a wider search from another seed found a passivated form over 0.1 eV lower in r²SCAN for 21, by up to 3.44 eV (74% of its binding energy). In 69 cases, VASP's r²SCAN binding energy on the same structures differed by 0.03 eV on average (0.5%).", "notes": ["The lone interstitial: In HSE06's charge 0 it brings the new bonds Al148–F274 and Al164–F274. In HSE06's charge −1 it brings the new bonds Zn48–O87, Al148–F274 and Al164–F274. ", "Bare: In r²SCAN charge +2 lies 2.29 eV lower, by its relaxation alone, once the defect has moved to a site nearby, which isn't counted here.", "Bare: In HSE06's charge +2 the stack has rebonded well beyond the defect, and an atom over 5 Å away has moved by over 1 Å. Its energy and levels include that rearrangement.", "Bare: No vacancy was annealed. An ionic glass can close up around an ionised one, so charge +2 may reach lower forms, which would raise its levels. In two bulk cells of amorphous IGZO, anneals gained 0.5 to 0.9 eV, though much of that may have been the glass's own ageing.", "Bare: The defect may have further levels in its own layer's wider gap, since a charge whose orbital lies in the bands of amorphous InGaZn₄O₇ can't be kept on it here.", "Bare: At a level outside the gap of amorphous InGaZn₄O₇, one of the two charges would in time give its carrier to those bands. It stays at the defect here, since this thin cell's gap is wider or its own atoms hold it.", "With the passivant: No other charge was run, as no form had an orbital at the defect that could take one in that range. This cell can't show a shallow level.", "With the passivant: The defect may have further levels in its own layer's wider gap, since a charge whose orbital lies in the bands of amorphous InGaZn₄O₇ can't be kept on it here.", "Bare: In HSE06's charge +2 the atoms that have moved or rebonded reach nearly or right across the cell, so that form may need its own periodic images. "], "conventions": "Edges, levels and orbitals count from each functional's own valence edge of amorphous InGaZn₄O₇, where that layer comes nearest to the bare defect, though a lone interstitial inside that layer counts from the edge at its own place. A built-in field makes that edge vary with depth, which moves any energy that changes the charge. A binding energy is what it takes to remove the passivant, and a reaction energy is negative where passivation gives energy off. An energy at an edge or at mid-gap has the Fermi level there in amorphous InGaZn₄O₇, and each defect in its lowest held charge. Atoms keep their numbers in the clean stack, added ones follow those, and z runs across the layers. Each near atom is at its periodic image nearest the defect, so a bond may cross the cell's edge. An IAO charge is an atom's charge in our DFT code's intrinsic atomic orbitals.", "band_edges_eV": {"HSE06": {"amorphous InGaZn₄O₇": {"valence": 0.0, "conduction": 2.47}, "amorphous Al₂O₃": {"valence": -0.08, "conduction": 5.36}}, "HISS": {"amorphous InGaZn₄O₇": {"valence": 0.0, "conduction": 3.4}, "amorphous Al₂O₃": {"valence": -0.17, "conduction": 6.33}}, "TASK": {"amorphous InGaZn₄O₇": {"valence": 0.0, "conduction": 2.25}, "amorphous Al₂O₃": {"valence": -0.27, "conduction": 5.85}}, "r²SCAN": {"amorphous InGaZn₄O₇": {"valence": 0.0, "conduction": 1.32}, "amorphous Al₂O₃": {"valence": -0.12, "conduction": 4.25}}}, "binding_energy_eV": {"against 2 free F atoms": {"with both in charge 0": {"HSE06": 10.48, "HISS": 10.93, "r²SCAN": 11.14}, "at the valence edge": {"HSE06": 4.64, "HISS": 3.78, "r²SCAN": 7.42}, "at mid-gap": {"HSE06": 7.12, "HISS": 7.18, "r²SCAN": 8.74}, "at the conduction edge": {"HSE06": 9.59, "HISS": 10.58, "r²SCAN": 10.06}}, "against 2 separate atoms of interstitial F, as found at one place 3.7 Å into the amorphous Al₂O₃": {"at the valence edge, where HSE06 gives that the charge 0": {"HSE06": 1.42, "r²SCAN": 3.63}, "at mid-gap, where HSE06 gives that the charge −1": {"HSE06": 3.35, "r²SCAN": 3.63}, "at the conduction edge, where HSE06 gives that the charge −1": {"HSE06": 3.35, "r²SCAN": 3.63}}}, "reaction_energy_at_mid-gap_eV": {"exchanging atoms with F₂ molecules": {"HSE06": -5.56, "HISS": -5.88, "r²SCAN": -7.02}, "from 2 HF, giving off H₂": {"HSE06": 0.25, "HISS": 0.2, "r²SCAN": -1.39}}, "effect on the gap of amorphous InGaZn₄O₇": {"bare, it has the charge +2 across the gap, as a fixed charge or an ionised donor; with the passivant, it is neutral across the gap": ["HSE06", "HISS", "r²SCAN"]}, "lowest_held_charges_as_the_Fermi_level_rises_through_that_gap": {"bare": {"HSE06": ["+2"], "HISS": ["+2"], "TASK": ["+2", "0"], "r²SCAN": ["+2"]}, "passivated": {"HSE06": ["0"], "HISS": ["0"], "r²SCAN": ["0"]}}, "charge_transition_levels_eV": {"bare": {"+2/+1, which are never the lowest together in HSE06": {"HSE06": 3.66, "HISS": 4.44, "TASK": 2.16, "r²SCAN": 2.37}, "+2/0": {"HSE06": 2.92, "HISS": 3.57, "TASK": 1.75, "r²SCAN": 1.86}, "+1/0, which are never the lowest together in HSE06": {"HSE06": 2.17, "HISS": 2.71, "TASK": 1.34, "r²SCAN": 1.35}}, "passivated": "No deep level was found."}, "agreement_of_the_functionals": {"spread_of_the_binding_energy_at_mid-gap": "1.62 eV, or 23% of HSE06's binding energy", "all_give_the_reaction_with_the_elements_one_sign": true, "all_give_one_effect_on_the_gap": true}, "bare_at_mid-gap_in_HSE06": [{"charge": "+2", "net_spin_moment_mu_B": 0, "atoms": [{"atom": "Al189", "bonds_angstrom": {"O67": 1.734, "O205": 1.744, "O117": 1.753, "O235": 1.868}, "bond_angles_degrees": [87.4, 106.2, 106.2, 111.5, 119.1, 125.4], "iao_charge": 1.22, "iao_charge_in_the_clean_stack": 1.22}, {"atom": "Al169", "bonds_angstrom": {"O100": 1.771, "O198": 1.835, "O206": 1.884, "O129": 1.912, "O266": 2.133}, "iao_charge": 1.37, "iao_charge_in_the_clean_stack": 1.38}, {"atom": "In20", "bonds_angstrom": {"O226": 2.123, "O135": 2.143, "O240": 2.168, "O113": 2.218, "O120": 2.259}, "iao_charge": 1.24, "iao_charge_in_the_clean_stack": 1.25}, {"atom": "In16", "bonds_angstrom": {"O86": 2.023, "O83": 2.038, "O99": 2.139, "O97": 2.239}, "bond_angles_degrees": [81.7, 91.2, 101.3, 102.8, 116.3, 149.5], "iao_charge": 1.15, "iao_charge_in_the_clean_stack": 1.14}, {"atom": "O271", "bonds_angstrom": {"Zn32": 2.038, "In13": 2.072, "In19": 2.088}, "bond_angles_degrees": [93.2, 116.9, 137.0], "iao_charge": -0.98, "iao_charge_in_the_clean_stack": -0.96}, {"atom": "In19", "bonds_angstrom": {"O271": 2.088, "O97": 2.147, "O69": 2.157, "O212": 2.194, "O120": 2.244}, "iao_charge": 1.14, "iao_charge_in_the_clean_stack": 1.16}, {"atom": "O113", "bonds_angstrom": {"Al152": 1.907, "Zn58": 1.985, "In20": 2.218}, "bond_angles_degrees": [91.0, 102.7, 112.8], "iao_charge": -0.97, "iao_charge_in_the_clean_stack": -0.99}, {"atom": "O139", "bonds_angstrom": {"Zn39": 2.046, "In21": 2.086, "Zn47": 2.124, "In17": 2.171}, "bond_angles_degrees": [85.3, 92.6, 95.9, 102.0, 126.9, 137.5], "iao_charge": -1.04, "iao_charge_in_the_clean_stack": -0.94}], "distances_across_the_defect_angstrom": {"Al189–Al169": 4.57, "Al169–In20": 4.79, "Al189–In20": 4.96}, "new_bonds_angstrom": {"In20–O113": 2.22, "Zn29–O241": 1.97, "Zn39–O139": 2.05, "Zn43–O223": 2.12, "Zn43–O235": 2.17, "O70–Al164": 1.83, "O87–Al164": 1.99, "O127–Al178": 1.96, "O142–Al166": 2.0, "Al169–O206": 1.88, "Al169–O266": 2.13, "Al170–O214": 1.97, "Al189–O235": 1.87}, "broken_bonds_angstrom": {"In16–O271": 2.88, "In19–O113": 2.59, "In20–O139": 2.93, "In21–O67": 3.87, "In22–O96": 2.58, "Zn39–O241": 3.75, "Zn43–O89": 3.23, "Zn43–O117": 3.48, "Zn58–O235": 2.55, "Zn63–O142": 3.37, "Al164–O206": 3.58, "Al170–O235": 2.85, "Al176–O229": 2.47, "Al191–O214": 2.7}, "largest_move_of_a_host_atom_angstrom": {"within 5 Å": 1.49, "beyond": 1.06}, "included_correction_for_periodic_images_eV": 0.44}], "passivated_in_HSE06": [{"charge": "0", "net_spin_moment_mu_B": 0, "atoms": [{"atom": "F274", "bonds_angstrom": {"Al189": 1.836, "Al169": 1.964}, "bond_angles_degrees": [117.5], "iao_charge": -0.48}, {"atom": "F275", "bonds_angstrom": {"Al169": 1.745, "Al156": 1.959}, "bond_angles_degrees": [99.7], "iao_charge": -0.52}, {"atom": "Al189", "bonds_angstrom": {"O205": 1.722, "O117": 1.728, "O67": 1.77, "F274": 1.836}, "bond_angles_degrees": [93.8, 108.1, 109.0, 110.3, 116.8, 118.3], "iao_charge": 1.27, "iao_charge_in_the_clean_stack": 1.22}, {"atom": "Al169", "bonds_angstrom": {"O100": 1.743, "F275": 1.745, "O129": 1.89, "O198": 1.905, "F274": 1.964}, "iao_charge": 1.4, "iao_charge_in_the_clean_stack": 1.38}, {"atom": "In20", "bonds_angstrom": {"O226": 2.154, "O135": 2.165, "O139": 2.181, "O240": 2.314, "O120": 2.35, "O113": 2.489}, "iao_charge": 1.25, "iao_charge_in_the_clean_stack": 1.25}], "distances_across_the_defect_angstrom": {"Al189–Al169": 3.25, "Al189–In20": 3.76, "Al169–In20": 3.84}, "new_bonds_angstrom": {"In20–O113": 2.49, "Al156–F275": 1.96, "Al169–F274": 1.96, "Al169–F275": 1.75, "Al189–F274": 1.84}, "largest_move_of_a_host_atom_angstrom": {"within 5 Å": 0.39, "beyond": 0.15}, "included_correction_for_periodic_images_eV": -0.01, "near_atoms_angstrom": {"F274": [-0.13, 0.67, 0.46], "Al169": [-0.25, 0.23, -1.45], "F275": [0.37, -1.32, -0.93], "Al189": [1.51, 0.53, 1.26], "O129": [-1.87, -0.71, -1.23], "O198": [1.56, 0.8, -1.7], "O205": [2.32, -0.84, 0.6], "Al156": [-1.25, -2.4, -1.12], "O117": [2.02, 2.11, 0.77], "O82": [-1.27, -2.67, 0.62], "O100": [-0.88, 1.36, -2.62], "In20": [-2.04, 1.73, 1.6], "O120": [-1.51, -0.18, 2.87], "O135": [-2.79, 1.83, -0.43], "O67": [1.53, 0.45, 3.03], "Al170": [3.41, -0.8, -0.87], "Zn29": [2.24, -2.72, 1.03], "O240": [-0.8, 3.6, 1.04], "O204": [-0.1, -3.13, -2.29], "O113": [-3.74, -0.02, 1.11], "O266": [1.23, -1.06, -3.68], "O264": [2.78, -2.45, -1.7], "Al172": [1.44, -2.69, -2.98], "O139": [-1.02, 2.4, 3.41], "O226": [-3.45, 3.2, 2.27]}}], "higher_forms_with_the_passivant": {"charge 0": {"HSE06": [{"eV_higher": 0.07, "net_spin_moment_mu_B": 0, "new_bonds_angstrom": {"In20–O113": 2.38, "In20–F274": 2.25, "Al156–F275": 2.02, "Al169–O266": 2.08, "Al169–F275": 1.75, "Al189–F274": 1.75}, "broken_bonds_angstrom": {"Zn39–O89": 2.77}}], "r²SCAN": [{"eV_higher": 0.11, "net_spin_moment_mu_B": 0, "new_bonds_angstrom": {"In20–O113": 2.48, "In20–F274": 2.24, "Al156–F275": 2.01, "Al169–O266": 2.13, "Al169–F275": 1.76, "Al189–F274": 1.75}}, {"eV_higher": 0.15, "net_spin_moment_mu_B": 0, "new_bonds_angstrom": {"In20–O113": 2.3, "Zn29–O241": 2.02, "Zn39–O139": 2.12, "Al156–F275": 1.94, "Al169–F274": 1.98, "Al169–F275": 1.75, "Al189–F274": 1.87}, "broken_bonds_angstrom": {"In20–O139": 2.88, "Zn39–O241": 3.48}}, {"eV_higher": 0.46, "net_spin_moment_mu_B": 0, "new_bonds_angstrom": {"In20–F275": 2.23, "Zn44–F274": 2.04, "Al169–F275": 1.71, "Al189–F274": 1.73}}, {"eV_higher": 0.52, "net_spin_moment_mu_B": 0, "new_bonds_angstrom": {"In20–F274": 2.25, "Al169–F274": 1.78, "Al189–F275": 1.81}}, {"eV_higher": 0.56, "net_spin_moment_mu_B": 0, "new_bonds_angstrom": {"In20–O113": 2.48, "In20–F274": 2.16, "Zn39–O107": 2.27, "O95–Al189": 1.9, "Al156–F275": 1.95, "Al169–F274": 1.77, "Al169–F275": 1.76}, "broken_bonds_angstrom": {"In20–O139": 2.92, "Zn39–O89": 2.77, "Zn59–O95": 2.8}}, {"eV_higher": 0.91, "net_spin_moment_mu_B": 0, "new_bonds_angstrom": {"In20–F274": 2.22, "Al169–F275": 1.69, "Al189–F274": 1.74}}]}}, "run_times": ["r²SCAN relaxation in our DFT code, 44 runs (272 to 274 atoms): 41 to 766 s each on 16 vCPUs (AMD EPYC, Intel Xeon).", "search of the defect's forms with the learned potential PET-MAD, 7 runs (272 to 274 atoms): 219 to 580 s each on 16 vCPUs (AMD EPYC, Intel Xeon).", "r²SCAN single point with a search for lower states in our DFT code, 6 runs (272 to 274 atoms): 151 to 248 s each on 16 vCPUs (AMD EPYC, Intel Xeon).", "r²SCAN rough single points on the proposed forms in our DFT code, 15 runs (272 to 274 atoms): 34 to 293 s each on 16 vCPUs (AMD EPYC, Intel Xeon).", "relaxations with a learned potential, and not DFT, 11 runs (272 to 274 atoms): 9 to 20 s each on one shared H100.", "HSE06 relaxation in our DFT code, 2 runs (273 to 274 atoms): 357 to 400 s each on 16 vCPUs (AMD EPYC).", "HSE06 single point with a search for lower states in our DFT code (273 atoms): 607 s on 32 vCPUs (AMD EPYC).", "HSE06 relaxation in our DFT code, 6 runs (272 to 274 atoms): 17 to 29 s each on one H200.", "HSE06 relaxation in our DFT code, 2 runs (272 to 274 atoms): 21 to 46 s each on one H100.", "HSE06 single point with a search for lower states in our DFT code, 2 runs (272 to 274 atoms): 42 to 47 s each on one H100.", "HSE06 single point with a search for lower states in our DFT code, 4 runs (272 to 274 atoms): 36 to 48 s each on one H200.", "HISS single point with a search for lower states in our DFT code, 4 runs (272 to 274 atoms): 51 to 67 s each on one H200.", "HISS single point with a search for lower states in our DFT code (273 atoms): 625 s on 32 vCPUs (AMD EPYC).", "TASK single point with a search for lower states in our DFT code, 4 runs (272 to 273 atoms): 135 to 262 s each on 16 vCPUs (AMD EPYC).", "HSE06 relaxation in our DFT code (274 atoms): 2,142 s on 32 vCPUs (AMD EPYC)."]}